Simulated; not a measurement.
{"formula": "Li2Y2NpS6", "space_group": "C2/m", "property": "band gap", "method": {"name": "HSE06, without phonons or spin–orbit coupling", "program": "dft", "known_error": "We have no test on such magnets, and in our tests on four magnetic dioxides of actinides HSE06 missed the measured gap by 0.3 eV on average."}, "notes": ["Whether the gap is direct is judged in the zone of the magnetic cell, which is twice as large as the crystal's primitive cell and folds its bands.", "Spin–orbit coupling, which is left out, splits a partly filled f shell, and may change this gap markedly.", "The remaining notes are on the crystal's structure and ground state.", "A partly filled 5f shell has several states in r²SCAN, and a calculation can end in one that is up to 0.1 eV per atom above the lowest, with another gap and another ranking of the magnetic orders.", "The ground state's moments on neptunium are the spins alone, without the orbital moments that spin–orbit coupling brings. The real moments on neptunium, and their order, may be quite different, or they may vanish.", "r²SCAN puts the filled 5f levels of neptunium too high and the empty ones too low, so the real gap may be much wider than r²SCAN's.", "r²SCAN can choose the wrong magnetic order, or give one to a crystal that really has none."], "structure": {"cell": {"a": 6.856, "b": 11.854, "c": 6.528, "beta": 109.96}, "sites": [["Li", "4g", 0, 0.1686, 0], ["Y", "4h", 0, 0.335, 0.5], ["Np", "2c", 0, 0, 0.5], ["S", "4i", 0.2431, 0, 0.2567], ["S", "8j", 0.2399, 0.1679, 0.7428]], "relaxed_in": "r²SCAN", "starting_structure": "a calculated one from the Alexandria database"}, "values": {"band_gap_eV": 2.88, "gap_type": "indirect", "least_direct_gap_eV": 2.94, "band_gap_with_spin_orbit_eV": null}, "ground_state": {"method": "r²SCAN", "program": "dft", "energy_above_hull_meV_per_atom": 28, "band_gap_eV": 1.51, "band_gap_with_spin_orbit_eV": 1.36, "magnetic_order": "antiferromagnetic"}, "notes_on_the_results": {"notes": ["HSE06 with spin–orbit coupling isn't set up here for magnets. The change that the coupling makes in r²SCAN would leave a gap of 2.73 eV, but what it does to this partly filled shell there needn't hold in HSE06."]}, "run_times": {"this_property": ["HSE06 single point with band energies, 2 runs (22 atoms, 18 k-points, bands at 5 k-points, spin-polarised): 7.2 to 7.7 min each on 16 vCPUs (Intel Xeon).", "PBEsol+U single point, 2 runs (22 atoms, 9 k-points, spin-polarised): 16 to 32 s each on 4 vCPUs (Intel Xeon).", "PBEsol+U single point (22 atoms, 9 k-points, spin-polarised): 35 s on 16 vCPUs (Intel Xeon).", "PBEsol+U search for the lowest filling of the orbitals (22 atoms, 9 k-points, spin-polarised, light settings): 86 s on 4 vCPUs (Intel Xeon).", "Together these used 4.3 vCPU-hours."]}}